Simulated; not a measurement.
{"formula": "La5Co2Pt", "space_group": "I4/mcm", "property": "orbital make-up of the electronic states", "method": {"name": "r²SCAN, with Löwdin's projections of the states", "program": "our DFT code", "known_error": "In our tests on 61 crystals, our DFT code and VASP agreed within 0.05 eV on a centre and 1 point on a share nine times in ten, but another choice of orbitals often changes a share by 10 to 60% of itself, and typically moves a centre by 0.1 eV, or by 0.3 for an early metal's d and 0.7 for a metal's p."}, "notes": ["Our DFT code projects the states on free atoms' orbitals, made orthogonal by Löwdin's method, and our own script averages over energy, so counts and shares are approximate.", "A shell's centre is the mean energy of the middle 80% of its filled states, over all its element's atoms, and its marks are the means around their 10% and 90% points. Its count includes its share of the bonds, so a formally empty shell has one too.", "Energies are from the Fermi level, and states are counted down to −12 eV, or −17 for La 5d. A shell may have gaps between its marks, so its centre is a mean and needn't be a level. Weight in a distant band can pull a mark far out, and the centre too.", "Densities of states are of both spins, and are converged to about 5%, except beside narrow peaks and in dips. Those at the Fermi level are averaged over about 0.1 eV, so beside a steep edge they take in its tail.", "The rest of the states lies in shells that aren't named, such as most elements' outer s, or in no orbital, as between the atoms. Most metals' empty p shells aren't projected on, so their neighbours' counts and shares take in part of that weight.", "The d shell of La is wide enough to take in part of the neighbours' states, so its weight in the filled states and at the Fermi level can be too high.", "The f shell of La is empty in the free atom, so its count is mixed in from other states, and its weight in the filled states and at the Fermi level depends much on the projection.", "These states are calculated without spin–orbit coupling, which would split Pt 5d.", "The remaining notes are on the crystal's structure and ground state.", "r²SCAN puts the magnetic metals Cr, Fe and Co too low in energy beside many of their compounds, so one that has been made can seem unstable, most of all where that element is among its competing phases."], "caution": "The crystal's structure or ground state is in some doubt; see the notes after the results.", "structure": {"cell": {"a": 7.558, "c": 14.245}, "sites": [["La", "4c", 0, 0, 0], ["La", "16l", 0.168, 0.668, 0.1362], ["Co", "8h", 0.3688, 0.8688, 0], ["Pt", "4a", 0, 0, 0.25]], "relaxed_in": "r²SCAN", "starting_structure": "a calculated one from the Alexandria database"}, "values": {"filled_shells": {"La 5d": {"electrons_per_atom": 2.3, "centre_eV": -1.78, "lower_mark_eV": -3.7, "upper_mark_eV": -0.3}, "La 4f": {"electrons_per_atom": 0.2, "centre_eV": -1.32, "lower_mark_eV": -3.1, "upper_mark_eV": -0.2}, "Co 3d": {"electrons_per_atom": 7.9, "centre_eV": -1.54, "lower_mark_eV": -2.2, "upper_mark_eV": -0.8}, "Pt 5d": {"electrons_per_atom": 9.0, "centre_eV": -3.25, "lower_mark_eV": -3.5, "upper_mark_eV": -2.6}}, "states_at_the_fermi_level_per_eV_per_atom": 0.79, "mean_states_per_eV_per_atom_in_ranges_from_the_fermi_level": {"−1.5 to 0 eV": 1.31, "−0.3 to 0 eV": 0.89, "0 to 0.3 eV": 0.92, "0 to 1.5 eV": 1.28}, "shares_at_the_fermi_level_percent": {"La 5d": 64, "Co 3d": 12, "La 4f": 7, "Pt 5d": 2, "the rest": 14}, "states_at_the_fermi_level_per_eV_per_atom_of_its_element": {"La 5d": 0.82, "La 4f": 0.094, "Co 3d": 0.4, "Pt 5d": 0.099}}, "ground_state": {"method": "r²SCAN", "program": "our DFT code", "energy_above_hull_meV_per_atom": 108, "magnetic_order": "antiferromagnetic"}, "notes_on_the_results": {"notes": ["Within 1.5 eV of the Fermi level the density of states, per eV and atom and averaged over about 0.1 eV, is highest (2.34) at −1.45 eV. It stays above half of that from −2.28 to −0.83 eV, which reaches beyond those 1.5 eV. Within 1.5 eV of the Fermi level it is lowest (0.79) at the Fermi level.", "The remaining notes are on the crystal's structure and ground state.", "DFT often gives a metal weak moments that the real one lacks, so this one's may not be real."]}, "run_times": {"this_property": ["Our DFT code, r²SCAN single point with density of states, 2 runs (32 atoms, 75 k-points, 405-point k-mesh for the density of states, spin-polarised): 3.9 to 4.2 min each on 16 vCPUs (AMD EPYC)."]}}